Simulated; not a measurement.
{"property": "migration barrier of a dopant or an impurity", "host": "AlAs", "host_structure": "zinc-blende", "guest": "S", "defect": "interstitial S", "charge": 0, "unpaired_electrons": 0, "choice_of_charge": "A rough first look in r²SCAN tried the charges +2, 0 and −2. This one was taken as the lowest of those over part of the gap. It needn't be the stable one at a given Fermi level.", "definition": "The highest point of the lowest path that was found on which the guest can travel without end in at least one direction, counted from the defect's lowest form (a form is a relaxed local minimum), at a fixed charge and spin. As for diffusion in equilibrium, the path needn't pass through that form, though a guest that starts there has to get out of it first. The guest may take a host atom's site while that atom stays beside it (within 3.3 Å for the lowest form, unless the path has a lower one, and about 4.7 Å on the way, or 0.3 Å more in the larger cell). It leaves out the energy to form the defect, and any trapping at others.", "method": "Plane-wave PAW DFT in our DFT code, on the host's r²SCAN lattice, with the supercell fixed and all atoms free. Forms were relaxed from many starts and joined by climbing-image elastic bands, in r²SCAN at 420 eV, in 64 sites with 2×2×2 k-points. The search then went on from its low forms and hops in 216 sites with one mean-value k-point. In all it took 63 relaxations and 35 bands in r²SCAN. r²SCAN's barrier is from single points on the deciding structures, at 520 eV with 2×2×2 k-points. HSE06's adds to each of those the change from r²SCAN to HSE06 in the 64-site cell, where both relaxed the forms and the bands. HSE06 had no search of its own. The barrier has no spin polarisation. Single points at 420 eV, with the searches' k-points, then tested the lowest form and the highest saddle against r²SCAN's triplet and, if that lay under 2.5 eV above, against a start with opposite spins. Warnings about magnetism can come from those. There is no zero-point, thermal, spin–orbit or added dispersion term.", "known_errors": "Against measured barriers of interstitials, r²SCAN missed 13 in covalent semiconductors, mostly silicon, by 0.11 eV on average (at worst 0.75 too low); 5 of H, Li and He in TiO₂, SnO₂ and In₂O₃ by 0.42 eV on average (at worst 1.15 too low); and 10 loosely measured ones, most in nitrides, by 0.43 eV on average (at worst 1.15 too low). HSE06 did about as well. None was of a halogen or in HfO₂, ZrO₂ or Al₂O₃, and a measured barrier can include trapping or be along a harder direction. The search can miss a lower form or path. A second one, with other random starts and twice the effort, moved 3 of 97 barriers by over 0.1 eV. VASP, on the same structures, came within 0.02 eV of 18 r²SCAN barriers of closed-shell defects in hosts with a gap, on average, and 0.11 at worst.", "migration_barrier_eV": {"r2SCAN": 0.85, "HSE06": 0.92}, "r2SCAN_barrier_is_for_travel": "in all three dimensions", "directions": {"about": "These are r²SCAN's as relaxed, and those by extent count from form A. Directions and planes are in the conventional cell, and stand for their equivalents, which together may span more dimensions than one path does. All but the lowest had a lighter search, and so are upper bounds.", "r2SCAN_barriers_by_extent_of_travel_eV": {"in all three dimensions": 0.91}}, "path": {"about": "Structures and energies here are r²SCAN's as relaxed, before the final single points, and energies count from form A. A letter stands for all of a form's copies by symmetry, and a hop may be taken either way. Up to five of the lowest forms are listed, with those on the path. Other atoms than those named may lie well off their sites.", "forms": {"A": {"r2SCAN_energy_eV": 0.0, "is": "S between the sites. Nearest to the guest are 1 Al at 2.18 Å, 1 As at 2.23 Å and 1 Al at 2.69 Å."}, "B": {"r2SCAN_energy_eV": 1.1, "is": "S on a site of As, with a displaced As atom 3.0 Å from it. Nearest to the guest are 4 Al at 2.34 to 2.57 Å."}}, "hops": [{"hop": 1, "between": ["A", "A"], "largest_moves": "S by 1.3 Å", "r2SCAN_energies_along_it_eV": [0.06, 0.24, 0.91, 0.21, 0.03], "is_the_highest": true}, {"hop": 2, "between": ["A", "A"], "largest_moves": "As by 1.3 Å and S by 1.2 Å", "r2SCAN_energies_along_it_eV": [0.06, 0.06, 0.27, 0.69, 0.15, 0.0]}, {"hop": 3, "between": ["A", "A"], "largest_moves": "S by 1.7 Å", "r2SCAN_energies_along_it_eV": [0.06, 0.21, 0.1, 0.06, 0.06]}], "a_sequence_of_hops_that_repeats": [1, 2, 3], "at_the_highest_saddle": "Nearest to the guest are 1 Al at 2.11 Å and 2 As at 2.47 to 2.48 Å."}, "r2SCAN_as_relaxed_by_sites_in_the_supercell_eV": {"64": 0.85, "216": 0.91, "64, for the larger cell's form and saddle": 0.85}, "structures": {"about": "The cells are the host's r²SCAN ones. The atoms are those within 4.5 Å of the guest, in Å from it, as r²SCAN relaxed them. The saddle needn't lie beside the lowest form.", "space_group": "F-43m (216)", "conventional_cell_ang": [[5.678, 0.0, 0.0], [0.0, 5.678, 0.0], [0.0, 0.0, 5.678]], "supercell_ang": [[0.0, 0.0, 17.034], [17.034, 0.0, 0.0], [0.0, 17.034, 0.0]], "lowest_form": ["S 0.00 0.00 0.00", "Al -0.86 0.62 -1.90", "As 1.39 -1.74 0.19", "Al 2.33 0.24 1.32", "As -2.19 1.92 -0.25", "Al -0.52 -2.72 1.36", "As 0.87 1.71 2.68", "Al -0.58 3.10 1.21", "As -1.95 -1.15 2.62", "Al -3.38 0.30 1.19", "As 0.85 1.78 -3.15", "As -2.03 -1.13 -3.10", "As 3.66 1.66 -0.20", "Al 2.42 -2.71 -1.76", "Al -0.55 0.28 4.07", "Al 2.24 3.10 -1.61", "As -1.96 -3.97 -0.19"], "highest_saddle": ["S 0.00 0.00 0.00", "Al -2.11 -0.01 0.01", "As 0.06 1.75 -1.75", "As 0.05 -1.75 1.75", "Al 1.34 0.04 -2.90", "Al 1.34 2.90 -0.04", "Al 1.34 -2.90 0.05", "Al 1.34 -0.05 2.91", "As 2.69 -1.43 -1.42", "As 2.69 1.42 1.43", "As -3.16 -1.50 -1.50", "As -3.16 1.50 1.50", "Al 4.11 -0.01 0.01", "Al -1.54 -2.83 -2.82", "Al -1.54 2.82 2.83", "As -0.14 -1.39 -4.24", "Al -1.64 2.94 -2.94", "As -0.14 4.24 1.40", "As -0.15 -4.25 -1.39", "As -0.15 1.39 4.25", "Al -1.64 -2.95 2.95"]}, "warnings_in_any_run_including_those_set_aside": {"cutoff_below_recommended": "The cutoff of 420 eV is below the recommended 500 eV.", "lost_moment": "An atom or the cell lost its initial magnetic moment.", "neb_end_point": "The last end point has a residual force of 0.0535 eV/Å, so the barrier from this end point is underestimated."}, "run_times": ["a first look at one charge, with several r²SCAN relaxations side by side, in our DFT code (65 atoms): 776 s on 16 vCPUs (AMD EPYC).", "a stretch of the search, which is many r²SCAN relaxations and elastic bands, in our DFT code, 3 runs (65 to 217 atoms): 2,543 to 6,378 s each on 16 vCPUs (AMD EPYC).", "r²SCAN single point, in our DFT code, 2 runs (65 atoms): 52 to 56 s each on 16 vCPUs (AMD EPYC).", "r²SCAN single point, at the higher cutoff and on the finer mesh, in our DFT code, 2 runs (217 atoms): 343 to 359 s each on 16 vCPUs (AMD EPYC).", "relaxations in r²SCAN and then in HSE06, in our DFT code (65 atoms): 278 s on 16 vCPUs (AMD EPYC).", "elastic bands in r²SCAN and then in HSE06, with their ends' relaxations, in our DFT code (65 atoms): 1,011 s on 16 vCPUs (AMD EPYC).", "HSE06 single point, in our DFT code (65 atoms): 165 s on 16 vCPUs (AMD EPYC).", "r²SCAN single points that test a closed shell against spin-polarised states, in our DFT code (217 atoms): 942 s on 16 vCPUs (AMD EPYC).", "r²SCAN and HSE06 single points that test a closed shell against spin-polarised states, in our DFT code, 2 runs (65 atoms): 958 to 1,099 s each on 16 vCPUs (AMD EPYC)."]}